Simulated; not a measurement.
{"formula": "LaRhO3", "space_group": "Pnma", "property": "point defect", "of": {"defect": "Yb on La's site"}, "method": {"name": "r²SCAN supercell at one k-point, searched from several starting structures in PBEsol, corrected for its size, and set against HSE06's band edges", "program": "VASP 6.6.1, with our DFT code for the band edges and the permittivity, and pydefect 0.10.1 for the correction", "known_error": "Levels of a 4f shell weren't checked against measurement, but in r²SCAN Eu's lay 1.1 and 2.9 eV nearer the valence band, in two crystals, than an empirical model of spectra puts them; formation energies were 0.5 eV off for Schottky and Frenkel pairs, nearly all in halides, and a like calculation of neutral oxygen vacancies was 0.8 eV off."}, "notes": ["Charges from +1 to −1 were calculated, in a supercell of 80 atoms whose images lie 11.0 Å apart. There, at one mean-value k-point, away from Γ, VASP relaxed eight defect structures with PBEsol, and then, with r²SCAN, the best at each charge that the defect held. A relaxation stops, often at its first step in the second functional, once it is predicted to gain under 4 meV more in the first or 8 meV in the second, and that gain is counted. One that runs out of steps may have up to 50 meV left. The size correction (after Kumagai and Oba) uses a static permittivity of 21 to 22 by axis.", "Only the nearest neighbours are listed, so longer bonds may be left out."], "caution": "Some of these results are doubtful; see the notes after them.", "structure": {"cell": {"a": 5.751, "b": 7.904, "c": 5.516}, "sites": [["La", "4c", 0.0616, 0.25, 0.4843], ["Rh", "4a", 0, 0, 0], ["O", "4c", 0.4759, 0.25, 0.5966], ["O", "8d", 0.2004, 0.5493, 0.6951]], "relaxed_in": "r²SCAN", "starting_structure": "a measured one from the Crystallography Open Database"}, "values": {"stable_charges": null, "transition_levels": null, "formation_energy_with_fermi_level_at_valence_band_top_eV": null, "formation_energy_with_fermi_level_in_mid_gap_eV": null}, "ground_state": {"method": "r²SCAN", "program": "our DFT code", "energy_above_hull_meV_per_atom": 0, "magnetic_order": "none"}, "notes_on_the_results": {"notes": ["The band edges are HSE06's, by our DFT code, 2.1 eV apart. Aligned by the mean electrostatic potential, HSE06's valence-band top lies 1.00 eV below r²SCAN's, and its conduction-band bottom 0.32 eV above r²SCAN's, whose gap is 0.81 eV with the supercell's settings. Unless it is said below, a deep level stays put while those edges move, so its depth changes by that edge's shift.", "The defect's levels aren't settled, since at a charge of +1 and 0 a run didn't finish or didn't settle.", "The study goes on without counting those runs of the defect, so none of the numbers below is settled. That leaves no calculated state at a charge of +1 and 0, though one there may be stable. It may lie far lower, so any formation energy below may be far too high, and any charge beyond those that were calculated is a guess. As the Fermi level rises through the gap, the defect's charge goes from 0 to −1. (0/−1) isn't settled: at a charge of 0, a state that holds its hole may be missing. It isn't known whether the defect can turn positive.", "At a charge of −1, it has 8 O at 2.27 to 2.79 Å, where La had 8 O at 2.36 to 2.75 Å.", "Formation energy, not settled: 1.08 eV with the Fermi level in mid-gap (2.09 eV or less at the valence-band top and 0.01 eV at the conduction-band bottom), under the conditions of growth that favour the defect most, with chemical potentials, counted from the elements at 0 K, of −7.15 eV for Yb and −7.98 eV for La, in equilibrium with solid YbRhO₃ (structure by analogy).", "At a charge of +1, 0 and −1 at least one starting structure didn't settle, or rearranged the whole cell, and is left out. Where Yb has a partly filled d or f shell, its levels are less sure, since r²SCAN misplaces such a shell. Spin–orbit coupling is left out, though it is strong in the f shell of Yb. Not every starting structure settled in the search for a distortion that traps a hole at a charge of −1, so a lower state at a charge of 0 may have been missed.", "These further numbers aren't settled. With a calculated band mass of 1.8 free-electron masses, a hydrogen-like model would bind the hole at a charge of 0 by roughly 0.056 eV.", "The remaining notes are on the crystal's structure and ground state.", "Learned potentials relaxed some other structures of this formula and put them higher, and DFT didn't calculate them, so one may still be lower.", "In our tests on compounds of Rh, Ir, Pd, Pt or Au with oxygen or a halogen, so narrow a gap in r²SCAN was typically 45 to 65% narrower than HSE06's, which may itself be too wide."]}, "run_times": {"this_property": ["Our DFT code, r²SCAN single point (20 atoms, 36 k-points): 9 s on 4 vCPUs (AMD EPYC).", "Our DFT code, HSE06 single point with band energies (20 atoms, 64 k-points, bands at 1 k-point): 3.4 min on 16 vCPUs (AMD EPYC).", "Our DFT code, r²SCAN single point with band energies (20 atoms, 90 k-points, bands at 4 k-points): 16 s on 4 vCPUs (AMD EPYC).", "Our DFT code, r²SCAN DFPT Γ-point phonons, permittivity and Born charges with their ground state (20 atoms, 96 k-points, further k-points of its own for the field's response): 2.0 min on 16 vCPUs (AMD EPYC).", "pydefect, finite-size charge corrections, 2 runs: 2 to 3 s each on 4 vCPUs (AMD EPYC).", "Its runs, timed or not, include those on the perfect crystal, and any on an element, but not those behind its hull of competing phases."]}}